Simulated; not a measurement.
{"formula": "GaN", "space_group": "P6_3mc", "property": "point defect", "of": {"defect": "interstitial Ag"}, "method": {"name": "DD-RSH-CAM supercell at one k-point, with the atoms relaxed from where r²SCAN left them after a search in PBEsol, and corrected for its size, with r²SCAN's changes of energy in a larger supercell of 140 atoms", "program": "VASP 6.6.1, with our DFT code for the band gap and the permittivities, and pydefect 0.10.1 for the correction", "known_error": "Only four levels of V to Ni in semiconductors were checked, which were 0.5 eV from measured ones on average and up to 1.2; those tests had no larger supercell, no relaxation in the hybrid and no 4d or 5d guest. This method failed a later check on impurities of many sorts, though it would have passed without the cases in Ge. It missed 6 of 24 measured levels, and we allowed at most a fifth. With each missed one put at a band edge, it was off by 19% of the gap on average, and a guess of mid-gap by 28%. That leaves out 82 more, which it hadn't settled or hadn't been run for. Of the 17 in hosts other than Ge it missed 3, and was off by 14%, against that guess's 25%."}, "notes": ["Charges from +3 to −1 were calculated, in a supercell of 72 atoms whose images lie 9.5 Å apart. There, at one mean-value k-point, away from Γ, VASP relaxed 16 defect structures with PBEsol, and then, with r²SCAN, the best at each charge that the defect held. A relaxation stops, often at its first step in the second functional, once it is predicted to gain under 4 meV more in the first or 8 meV in the second, and that gain is counted. One that runs out of steps may have up to 50 meV left. The size correction (after Kumagai and Oba) uses a static permittivity of 9.6 to 10.6 by axis.", "Where Ag has a partly filled d or f shell, its levels are less sure, since its starting structures and spins come from semilocal functionals, and a hybrid too can misplace such a shell.", "Each charge's spin was chosen at a k-point that splits degenerate levels, and in PBEsol unless another came close there, so a higher one may be the true one. Only its likeliest places were calculated, so a lower one may have been missed. Only the nearest neighbours are listed, so longer bonds may be left out.", "A shallow level's depth isn't the hybrid's own, since the model takes its mass and permittivity from the study in r²SCAN.", "The remaining notes are on the crystal's structure and ground state.", "The gap in r²SCAN is typically 20 to 30% too narrow, by our tests."], "caution": "Some of these results are doubtful; see the notes after them.", "structure": {"cell": {"a": 3.183, "c": 5.183}, "sites": [["Ga", "2b", "1/3", "2/3", 0], ["N", "2b", "1/3", "2/3", 0.3768]], "relaxed_in": "r²SCAN", "starting_structure": "a calculated one from the Materials Project"}, "values": {"host_band_gap_eV": 3.63, "stable_charges": [1, 0], "further_charges_may_be_stable": true, "transition_levels": [{"charges": "+1/0", "above_valence_band_eV": 3.6, "below_conduction_band_eV": 0.03, "kind": "shallow donor"}]}, "ground_state": {"method": "r²SCAN", "program": "our DFT code", "energy_above_hull_meV_per_atom": 0, "magnetic_order": "none"}, "notes_on_the_results": {"notes": ["VASP then relaxed the perfect cell and four of the defect's structures in DD-RSH-CAM, on the same lattice. The perfect cell's atoms hardly moved. The valence-band top is the perfect cell's highest level, moved by r²SCAN's step from its k-point to the true top, and the gap of 3.6 eV is DD-RSH-CAM's by our DFT code. DD-RSH-CAM's share of exact exchange falls from 100% at short range to 18% at long range, which is the inverse of the crystal's electronic permittivity, and is half way between at 0.3 Å.", "A charge of +2 isn't counted, since in r²SCAN the last carrier at +2 lies on the host, and is repelled by the defect.", "With r²SCAN, VASP also relaxed the states that are stable or nearly so in a larger supercell, of 140 atoms whose images lie 12.2 Å apart, and corrected them likewise. That changed their energies by −0.03 eV at +2 and +0.13 eV at +1. DD-RSH-CAM wasn't run in that cell, and its energies at those charges are given the same changes. A still larger cell might move a level by up to as much again, either way.", "As the Fermi level rises through the gap, the defect's charge seems to go from +2 to +1, then 0. (+2/+1) isn't settled, and came out 0.77 eV above the valence-band top and 2.86 eV below the conduction-band bottom. (+1/0) is shallow: no deeper state of its electron was found, and a hydrogen-like model with a calculated band mass of 0.19 free-electron masses binds it by roughly 0.027 eV. No negative state was found to be stable in the gap.", "Counting from the valence-band top, the study from r²SCAN's energies, in HSE06's gap of 3.2 eV, has (+2/+1) at 0.43 eV; (+1/0) shallow, about 0.027 eV from the conduction-band bottom by a hydrogen-like model. That puts (+2/+1) 2.77 eV below HSE06's conduction-band bottom. Not all of that study's levels are settled.", "At a charge of +1, it has 3 N at 2.07 to 2.37 Å and 1 Ga at 2.30 Å, and one Ga atom has moved 1.1 Å away from it. At a charge of +2, with one unpaired electron and 57% of the atoms' spin on one N, it has 5 N at 2.09 to 2.46 Å and 3 Ga at 2.35 to 2.53 Å, and one Ga atom has moved 1.0 Å away from it.", "The defect's own relaxation in DD-RSH-CAM gained 0.09 eV at +3, 0.03 eV at +2, 0.02 eV at +1 and 0.05 eV at 0.", "The following capture's numbers are only for information, and aren't settled, since one of its two states isn't counted as stable. At a charge of +2 the defect can capture an electron from the conduction-band bottom, which frees 2.86 eV. The atoms then move, by 3.1 amu^½ Å in mass-weighted distance, and give 0.61 eV to phonons, so the emission peaks at 2.24 eV. Of that relaxation, 0.15 eV is the correction for the cell's size, mostly for the ions' polarisation beyond it. The motion and its forces are only those within the cell. By the forces that set off that motion, the phonons' mean energy is 54 meV, and so the Huang–Rhys factor is 11. That makes the band 0.43 eV wide at half its height in the cold, and 0.49 eV at 300 K. The two states' parabolas cross 2.1 eV up, which is the classical barrier to capture without light. Any error in DD-RSH-CAM's gap passes into these energies.", "The functionals r²SCAN, HSE06 and DD-RSH-CAM agree that this defect can turn positive (a donor level), and that it is stable at a charge of +1 and 0. A level counts here however deep it is, and needn't dope the crystal. Further charges may be stable in each. The one level that can be compared is (+1/0): r²SCAN, HSE06 and DD-RSH-CAM make it shallow by the same hydrogen-like model, and differ by under 1% of the gap. These results aren't independent: each hybrid starts from r²SCAN's structures and spins and tries no other charge, and r²SCAN takes HSE06's band edges.", "Across a series of dopants between the atoms in this crystal, r²SCAN, HSE06 and DD-RSH-CAM mostly agree on the trend of the levels that all three give as values. Among 7 dopants, 11 pairs of those levels have the same charges and lie at least 5% of the gap apart in some functional, and all three put 10 of these pairs in the same order. That leaves out any level that one of them doesn't settle, on which they may agree less. On whether a dopant can turn positive, negative, both or neither anywhere in the gap, they agree for 10 of the 10 whose stable charges all three give."]}, "run_times": {"this_property": ["Our DFT code, r²SCAN DFPT permittivity and Born charges with their ground state (4 atoms, 486 k-points, further k-points of its own for the field's response): 12 s on 4 vCPUs (Intel Xeon).", "Our DFT code, RPA@r²SCAN dielectric matrix at one q-point with its ground state (4 atoms, 18 k-points, 408 empty bands, 150 eV screening cutoff): 4 s on 4 vCPUs (AMD EPYC).", "Our DFT code, DD-RSH-CAM single point (4 atoms, 245 k-points): 9 s on 16 vCPUs (AMD EPYC).", "Our DFT code, r²SCAN single point (4 atoms, 245 k-points): 5 s on 4 vCPUs (AMD EPYC).", "Our DFT code, HSE06 single point (4 atoms, 245 k-points): 9 s on 16 vCPUs (AMD EPYC).", "Our DFT code, r²SCAN single point with band energies (4 atoms, 486 k-points, bands at 4 k-points): 3 s on 4 vCPUs (AMD EPYC).", "Our DFT code, r²SCAN DFPT Γ-point phonons, permittivity and Born charges with their ground state (4 atoms, 486 k-points, further k-points of its own for the field's response): 17 s on 4 vCPUs (AMD EPYC).", "pydefect, finite-size charge corrections, 24 runs: 2 to 4 s each on 4 vCPUs, summing to 61 s.", "Its runs, timed or not, include those on the perfect crystal, and the semilocal search for the defect's structures."]}}